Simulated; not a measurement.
{"material": "amorphous Nd₂Si₂O₇ on GaN", "family": "amorphous insulators on GaN and silicon carbide", "design": {"channel": "GaN", "host": "Si", "guest": "Nd", "share": 0.5, "nitrogen": 0}, "what": "one cell of amorphous Nd₂Si₂O₇", "formula": "Nd18O63Si18", "method": "Quenched from the melt with the learned potential PET-MAD, which also gave the vibrations, and relaxed with its cell in r²SCAN (our DFT code). The gap with vibrations is from one snapshot, so its difference from the gap at rest is noisy. A gap is at Γ. It passes over one filled level for every 20 anions, and up to as many empty ones that are spread over fewer than ten atoms. The optical permittivity is from r²SCAN in VASP.", "check_against_measurements": {"summary": "Barriers for holes were compared with 18 photoemission values from three groups, mostly of simple oxides on GaN. A change of insulator within one group's values was 0.63 eV off, against 1.03 eV for predicting no change, but among the metal oxides alone it was hardly better than predicting no change. Barriers for electrons failed the same check (1.6 eV off, no better than no change), and oxynitrides, the interface's own dipole and the other properties are unchecked.", "properties": {"barrier for holes": {"bar": "missed, with an error in a change of 0.63 eV, where 0.5 was allowed and predicting no change gives 1.03", "least_change_taken_as_resolved": "0.65 eV"}}, "failed": {"barrier for electrons": "an error in a change of 1.63 eV, against a bar of 0.50 and 1.60 for predicting no change"}}, "known_limit": "Against 12 measured cases on GaN and SiC, ten of this method's conduction edges were within about 0.8 eV, as often high as low. MgO's was about 3 eV too low, and that of an oxide of Al and Ti 1.5 eV too high. So a change in the barrier for electrons between insulators was no better than predicting none. Where our DFT code holds a lanthanide's 4f shell in the core, it uses pslibrary's PAW files with an added f projector. That projector was set by agreement with VASP, so a repeat in VASP isn't wholly independent.", "caveats": ["The learned potential treated Nd as La. DFT has Nd with its 4f shell in the core, so the edges leave out any 4f levels.", "By our own rule, a cell is partly crystallised if its cations' strongest Bragg peak is over half a perfect crystal's. Glassy ones have 0.15 to 0.4 of it, and some lie between.", "The hybrid's gaps of these glasses can miss those of real films by about 2 eV either way. Silica's is 9.9 eV against a measured 8.9 (Afanas'ev and Stesmans, 2000), and MgO's barriers on GaN are 2.3 eV for holes and 0.1 for electrons, against a measured 1.2 and 2.8 (Supardan and colleagues, 2019)."], "quench_ps": 13.8, "partly_crystallised": false, "density_g_cm3": 4.704, "optical_permittivity_zz": 3.129, "gap_ev": {"r2scan": 4.614, "hse06": 5.676, "dielectric_dependent_pbe0": 7.068, "dielectric_dependent_pbe0_with_vibrations": 6.6}, "cations": {"Nd": {"anions_around": 7.333, "median_bond_angstrom": 2.471}, "Si": {"anions_around": 4.0, "median_bond_angstrom": 1.627}}, "largest_force_left_ev_angstrom": 0.023, "structure_from_learned_potential": {"lattice_angstrom": [[11.527, 0.0, 0.0], [0.0, 11.527, 0.0], [0.0, 0.0, 11.527]], "sites_fractional": [["Nd", 0.2918, 0.3903, 0.7777], ["O", 0.9599, 0.1862, 0.8285], ["O", 0.781, 0.7111, 0.702], ["Si", 0.5335, 0.1842, 0.7009], ["Nd", 0.8201, 0.3302, 0.1935], ["Si", 0.7981, 0.0164, 0.5651], ["Si", 0.3648, 0.1471, 0.0788], ["Nd", 0.7806, 0.8434, 0.3544], ["O", 0.8644, 0.6654, 0.3532], ["O", 0.9177, 0.9761, 0.4976], ["O", 0.3472, 0.8652, 0.4044], ["Si", 0.037, 0.0615, 0.4861], ["O", 0.7561, 0.3709, 0.6313], ["O", 0.2981, 0.4227, 0.9729], ["O", 0.4501, 0.0717, 0.6855], ["Si", 0.72, 0.8314, 0.7455], ["Si", 0.3407, 0.7098, 0.767], ["O", 0.9904, 0.253, 0.0602], ["Nd", 0.3109, 0.621, 0.0097], ["Si", 0.2181, 0.5112, 0.3315], ["O", 0.0997, 0.0135, 0.7933], ["O", 0.1713, 0.2412, 0.7663], ["O", 0.2322, 0.1811, 0.1103], ["O", 0.637, 0.0121, 0.0313], ["Si", 0.2098, 0.8884, 0.3844], ["Nd", 0.4608, 0.743, 0.2626], ["O", 0.3343, 0.5746, 0.3917], ["O", 0.3392, 0.8106, 0.8716], ["Si", 0.901, 0.8717, 0.0949], ["Nd", 0.4801, 0.9622, 0.8864], ["Nd", 0.478, 0.4005, 0.2655], ["O", 0.4952, 0.5965, 0.5481], ["O", 0.9789, 0.7737, 0.0365], ["O", 0.963, 0.5782, 0.6243], ["Nd", 0.1508, 0.6714, 0.5713], ["Nd", 0.0543, 0.0794, 0.1722], ["O", 0.0798, 0.5566, 0.0146], ["Nd", 0.7919, 0.0528, 0.8797], ["O", 0.6198, 0.1404, 0.8077], ["O", 0.5965, 0.7647, 0.4421], ["Nd", 0.0097, 0.6513, 0.2183], ["O", 0.4596, 0.5745, 0.1307], ["O", 0.9208, 0.6212, 0.8506], ["O", 0.3794, 0.0045, 0.1098], ["O", 0.7665, 0.8258, 0.1141], ["Si", 0.2661, 0.921, 0.1325], ["Si", 0.9277, 0.2774, 0.9339], ["O", 0.4063, 0.1478, 0.9435], ["O", 0.5492, 0.7961, 0.0509], ["O", 0.9529, 0.4411, 0.2591], ["O", 0.7922, 0.2546, 0.9671], ["O", 0.756, 0.3028, 0.4128], ["Si", 0.6058, 0.6252, 0.4578], ["O", 0.4532, 0.3916, 0.4677], ["O", 0.4567, 0.2334, 0.1413], ["Si", 0.3908, 0.507, 0.5078], ["Nd", 0.8851, 0.4856, 0.46], ["O", 0.6283, 0.4733, 0.8995], ["O", 0.0065, 0.7785, 0.7051], ["O", 0.6459, 0.3993, 0.1373], ["O", 0.8087, 0.1529, 0.5888], ["O", 0.0454, 0.1356, 0.6064], ["O", 0.1651, 0.9506, 0.0428], ["O", 0.9455, 0.892, 0.2281], ["O", 0.7927, 0.9457, 0.689], ["O", 0.136, 0.7709, 0.3838], ["Si", 0.9187, 0.671, 0.7188], ["O", 0.9115, 0.9973, 0.0336], ["Nd", 0.6171, 0.4995, 0.7062], ["Nd", 0.5751, 0.2885, 0.9653], ["O", 0.4297, 0.6065, 0.805], ["Nd", 0.1596, 0.3756, 0.1083], ["O", 0.1995, 0.5728, 0.2058], ["Nd", 0.6551, 0.5917, 0.0491], ["O", 0.6894, 0.9749, 0.4911], ["O", 0.5847, 0.5761, 0.3285], ["O", 0.3404, 0.7724, 0.6412], ["Si", 0.7274, 0.2637, 0.5462], ["O", 0.2583, 0.3825, 0.2926], ["O", 0.1088, 0.533, 0.4161], ["Si", 0.9548, 0.5341, 0.9555], ["O", 0.2077, 0.9588, 0.2588], ["O", 0.8553, 0.5316, 0.0551], ["O", 0.2898, 0.5038, 0.6029], ["O", 0.7384, 0.8558, 0.8798], ["O", 0.2091, 0.6548, 0.7877], ["O", 0.1523, 0.9769, 0.4801], ["O", 0.9645, 0.4054, 0.8929], ["Nd", 0.1078, 0.8377, 0.8751], ["O", 0.5975, 0.212, 0.577], ["O", 0.7123, 0.5733, 0.5269], ["Nd", 0.4827, 0.91, 0.5527], ["O", 0.0228, 0.1308, 0.3664], ["O", 0.486, 0.311, 0.7501], ["Si", 0.6363, 0.8923, 0.1056], ["O", 0.6069, 0.8975, 0.2433], ["O", 0.5845, 0.8405, 0.7147], ["Si", 0.0775, 0.1418, 0.7461], ["O", 0.3031, 0.7883, 0.1386]]}, "structure_after_r2scan": {"lattice_angstrom": [[11.629, -0.132, 0.524], [-0.132, 11.081, 0.288], [0.524, 0.288, 11.292]], "sites_fractional": [["Nd", 0.3076, 0.3308, 0.8037], ["O", 0.9618, 0.2149, 0.8165], ["O", 0.7856, 0.7079, 0.7172], ["Si", 0.5488, 0.1854, 0.7026], ["Nd", 0.8243, 0.3507, 0.1947], ["Si", 0.8082, 0.0188, 0.5521], ["Si", 0.3566, 0.1553, 0.0671], ["Nd", 0.761, 0.8157, 0.3613], ["O", 0.8933, 0.6706, 0.3577], ["O", 0.9315, 0.9811, 0.4892], ["O", 0.3575, 0.8962, 0.3881], ["Si", 0.0453, 0.0771, 0.4741], ["O", 0.7489, 0.3842, 0.6192], ["O", 0.2782, 0.4188, 0.9773], ["O", 0.4617, 0.0689, 0.6994], ["Si", 0.7127, 0.8321, 0.7424], ["Si", 0.3459, 0.7193, 0.7614], ["O", 0.9854, 0.2591, 0.0624], ["Nd", 0.3227, 0.6134, 0.0044], ["Si", 0.2181, 0.4931, 0.3469], ["O", 0.019, 0.002, 0.7937], ["O", 0.1843, 0.1842, 0.7713], ["O", 0.2232, 0.183, 0.1024], ["O", 0.6378, 0.0233, 0.0335], ["Si", 0.2195, 0.8996, 0.3833], ["Nd", 0.4433, 0.74, 0.2656], ["O", 0.3331, 0.5507, 0.4089], ["O", 0.347, 0.8215, 0.8638], ["Si", 0.8887, 0.8745, 0.1022], ["Nd", 0.4976, 0.9608, 0.8878], ["Nd", 0.4652, 0.3867, 0.262], ["O", 0.4977, 0.5419, 0.549], ["O", 0.9739, 0.7776, 0.0467], ["O", 0.9596, 0.5662, 0.6388], ["Nd", 0.1625, 0.649, 0.5842], ["Nd", 0.0473, 0.0753, 0.1621], ["O", 0.0812, 0.5747, 0.0313], ["Nd", 0.8055, 0.0561, 0.8705], ["O", 0.6345, 0.141, 0.8045], ["O", 0.5549, 0.7552, 0.4422], ["Nd", 0.0449, 0.68, 0.2256], ["O", 0.4536, 0.5636, 0.1341], ["O", 0.9409, 0.6539, 0.8634], ["O", 0.3715, 0.0039, 0.0848], ["O", 0.7552, 0.8198, 0.1182], ["Si", 0.2566, 0.9156, 0.1165], ["Si", 0.9309, 0.2916, 0.9341], ["O", 0.408, 0.1748, 0.9285], ["O", 0.5421, 0.7977, 0.0685], ["O", 0.9732, 0.4535, 0.2565], ["O", 0.7954, 0.2581, 0.9689], ["O", 0.7669, 0.3233, 0.3992], ["Si", 0.591, 0.615, 0.4508], ["O", 0.4291, 0.3433, 0.4631], ["O", 0.4484, 0.2292, 0.1366], ["Si", 0.3827, 0.461, 0.5206], ["Nd", 0.8963, 0.4941, 0.4619], ["O", 0.6279, 0.4847, 0.906], ["O", 0.0222, 0.7794, 0.6825], ["O", 0.6426, 0.3905, 0.1431], ["O", 0.8162, 0.1619, 0.5702], ["O", 0.0478, 0.1503, 0.5964], ["O", 0.1585, 0.9434, 0.0299], ["O", 0.926, 0.8965, 0.2352], ["O", 0.7939, 0.9491, 0.6844], ["O", 0.1618, 0.7657, 0.4003], ["Si", 0.9254, 0.6757, 0.7202], ["O", 0.8996, 0.006, 0.0356], ["Nd", 0.6184, 0.5215, 0.7112], ["Nd", 0.5939, 0.2859, 0.9709], ["O", 0.4315, 0.6129, 0.8019], ["Nd", 0.1424, 0.379, 0.1352], ["O", 0.2097, 0.5663, 0.2197], ["Nd", 0.6509, 0.5932, 0.0628], ["O", 0.7036, 0.9682, 0.484], ["O", 0.5865, 0.5765, 0.3151], ["O", 0.3513, 0.7739, 0.6255], ["Si", 0.7321, 0.2732, 0.5355], ["O", 0.2514, 0.3622, 0.3016], ["O", 0.1091, 0.5132, 0.4408], ["Si", 0.9614, 0.5537, 0.9712], ["O", 0.1943, 0.953, 0.2473], ["O", 0.8479, 0.5356, 0.0652], ["O", 0.287, 0.4632, 0.6308], ["O", 0.7039, 0.8636, 0.8791], ["O", 0.2112, 0.6674, 0.7907], ["O", 0.1602, 0.9945, 0.4724], ["O", 0.9731, 0.4286, 0.8981], ["Nd", 0.0969, 0.8291, 0.8694], ["O", 0.6062, 0.206, 0.5653], ["O", 0.7108, 0.6101, 0.5085], ["Nd", 0.4863, 0.9225, 0.5415], ["O", 0.0352, 0.1502, 0.349], ["O", 0.5079, 0.32, 0.7443], ["Si", 0.6305, 0.8985, 0.1147], ["O", 0.5974, 0.8999, 0.2558], ["O", 0.5859, 0.8298, 0.6993], ["Si", 0.0633, 0.1343, 0.7394], ["O", 0.2913, 0.7785, 0.1338]]}, "run_times": ["r²SCAN and HSE06 on the channel's crystal in our DFT code (4 atoms): 11 s on 16 vCPUs (Intel Xeon).", "melt, quench and vibrations of the glass with PET-MAD, 6 runs (99 atoms): 1,930 to 2,028 s each on 4 vCPUs (AMD EPYC).", "r²SCAN relaxation of the glass in our DFT code, 6 runs (99 atoms): 196 to 910 s each on 16 vCPUs (Intel Xeon).", "levels of the glass in our DFT code, once with HSE06 and twice with dielectric-dependent PBE0, 6 runs (99 atoms): 244 to 533 s each on 16 vCPUs (Intel Xeon).", "melt and quench of the insulator on the channel with PET-MAD, 10 runs (287 atoms): 905 to 2,246 s each on 16 vCPUs (AMD EPYC, Intel Xeon).", "r²SCAN relaxation of the stack in our DFT code, 10 runs (377 atoms): 560 to 1,309 s each on 16 vCPUs (Intel Xeon)."]}